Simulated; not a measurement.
{"formula": "NaIF4", "space_group": "I4/mcm", "property": "electric field gradients and quadrupole couplings", "method": {"name": "r²SCAN", "program": "dft", "known_error": "In our tests on 74 crystals, 83 quadrupole couplings of various elements lay typically 10% from the measured ones, and within 25% four times in five, though small ones can be far off."}, "notes": ["The gradients are for atoms at rest. Vzz is the tensor's principal value of largest size. A coupling is the size of eQVzz/h, for the isotope's tabulated quadrupole moment Q (Stone, IAEA, INDC(NDS)-0833, 2021).", "Spin–orbit coupling is left out, which can move the gradients at and beside I. In our tests it moved some heavy elements' by next to nothing, and Bi's in Bi₂Se₃ by over half.", "The remaining notes are on the crystal's structure and ground state.", "The gap of a halide in r²SCAN is typically 25 to 35% too narrow, by our tests.", "With spin–orbit coupling a gap in r²SCAN is usually too narrow, so it needn't be nearer the real one than the gap without."], "values": {"sites": {"Na": {"Vzz_1e21_V_per_m2": 0.66, "asymmetry": 0.0, "isotope": "23Na", "quadrupole_coupling_size_MHz": 1.66, "highest_NQR_line_MHz": 0.831}, "I": {"Vzz_1e21_V_per_m2": -234, "asymmetry": 0.0, "Vzz_axis": "at right angles to c", "isotope": "127I", "quadrupole_coupling_size_MHz": 3891, "highest_NQR_line_MHz": 1167}, "F": {"Vzz_1e21_V_per_m2": 14.7, "asymmetry": 0.08}}}, "structure": {"cell": {"a": 5.896, "c": 10.838}, "sites": [["Na", "4a", 0, 0, 0.25], ["I", "4d", 0, 0.5, 0], ["F", "16l", 0.168, 0.668, 0.1379]], "relaxed_in": "r²SCAN", "starting_structure": "a calculated one, made by putting other elements into a structure from the Materials Project or the Crystallography Open Database and relaxing it with the learned potential PET-OMat"}, "ground_state": {"method": "r²SCAN", "program": "dft", "energy_above_hull_meV_per_atom": 36, "magnetic_order": "none"}, "notes_on_the_results": {"notes": ["Among the atoms of I, Vzz lies along 2 different directions.", "By Löwdin's projections, I's p orbital along the axis of Vzz holds 1.98 electrons, and the two across it 0.67 each on average. These counts move charge from anions to cations, so they compare only between sites with like neighbours, and to about 0.03 electron. In our tests such counts followed large changes of a gradient, but not always those of about 10%."]}, "run_times": {"this_property": ["r²SCAN single point with electric field gradients (12 atoms, 200 k-points): 11 s on 4 vCPUs (Intel Xeon).", "r²SCAN single point (12 atoms, 200 k-points): 23 s on 4 vCPUs (Intel Xeon).", "Together these used 2.3 vCPU-minutes."]}}